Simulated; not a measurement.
{"formula": "LiTlSrCl4", "space_group": "P2_1/m", "property": "effective masses", "method": {"name": "r²SCAN+rVV10 without spin–orbit coupling or phonons, as the bare bands' conductivity masses, averaged over each edge's carriers at 300 K", "program": "The DFT code and BoltzTraP2 26.3.1", "known_error": "Without spin–orbit coupling, masses in compounds of Tl, Pb, Bi, Po or At can be far off, and in our tests on two lead chalcogenides were about four times the measured ones or more."}, "notes": ["A carrier's mass is the harmonic mean over directions.", "The distance to the next band is the least at one k-point, among the states within 0.1 eV of the edge.", "Spin–orbit coupling on its heavy atoms can change the masses markedly.", "Coordinates of k are in the reciprocal axes of the conventional cell.", "The remaining notes are on the crystal's structure and ground state.", "Without spin–orbit coupling, the gap in r²SCAN+rVV10 of a halide of Tl or Pb is typically about 10% too narrow.", "With spin–orbit coupling a gap in r²SCAN+rVV10 is usually too narrow, so it needn't be nearer the real one than the gap without."], "structure": {"cell": {"a": 6.744, "b": 6.728, "c": 8.623, "beta": 109.21}, "sites": [["Li", "2e", 0.2173, 0.25, 0.3014], ["Tl", "2e", 0.7332, 0.25, 0.9368], ["Sr", "2e", 0.7705, 0.25, 0.4449], ["Cl", "2e", 0.4218, 0.25, 0.1367], ["Cl", "2e", 0.4259, 0.25, 0.5764], ["Cl", "4f", 0.0153, 0.4949, 0.7257]], "relaxed_in": "r²SCAN+rVV10", "starting_structure": "a calculated one from the Alexandria database"}, "values": {"electron_mass_mₑ": 0.97, "electron_masses_by_direction_mₑ": {"along b": 0.61, "at 5° from c": 0.95, "at 5° from the normal to the bc plane": 2.5}, "electron_density_of_states_mass_mₑ": 1.8, "effective_density_of_conduction_states_at_300_K_per_cm3": 6e+19, "conduction_bottom_at": "near k = (0.47, 0.37, 0.01)", "distance_to_the_next_conduction_band_eV": 0.0, "hole_mass_mₑ": 1.7, "hole_masses_by_direction_mₑ": {"at 8° from c": 0.96, "along b": 2.6, "at 8° from the normal to the bc plane": 3.0}, "hole_density_of_states_mass_mₑ": 2.7, "effective_density_of_valence_states_at_300_K_per_cm3": 1.1e+20, "valence_top_at": "near k = (0, 0.38, 0.5)", "distance_to_the_next_valence_band_eV": 0.0}, "ground_state": {"method": "r²SCAN+rVV10", "program": "dft", "energy_above_hull_meV_per_atom": 54, "magnetic_order": "none"}, "run_times": {"this_property": ["r²SCAN+rVV10 single point with band energies, 6 runs (14 atoms, 24 k-points): from 10 s (bands at 48 k-points) to 32 s (bands at 274 k-points) on 16 vCPUs (Intel Xeon), summing to 2.3 min.", "r²SCAN+rVV10 single point with band energies (14 atoms, 24 k-points, bands at 2 k-points): 9 s on 4 vCPUs (Intel Xeon).", "BoltzTraP2, band interpolation and Boltzmann transport (14 atoms, 6 bands, 768 irreducible k-points): 26 s on 4 vCPUs (Intel Xeon).", "Together these used 40 vCPU-minutes."]}}